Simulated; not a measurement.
{"material": "amorphous In₉₀Sn₁₀ oxide", "family": "amorphous oxide semiconductors", "design": {"base": "In", "second": "Sn", "second_percent": 10, "third": null, "third_percent": 0, "fourth": null, "fourth_percent": 0}, "nominal_atomic_percent": {"In": 35.29, "O": 60.78, "Sn": 3.92}, "method": "One cell of this glass, which learned potentials quenched from the melt and DFT then relaxed. One cell's values scatter about the glass's. Springs kept the hot anions from pairing. So fast a quench leaves more disorder than a real glass has, and the composition may really crystallise or unmix. VASP then calculated the cells in r²SCAN+rVV10 at one k-point, without spin. A cell counts as relaxed if no force is over 0.15 eV/Å. A learned potential proposes how the ions follow a strain or a field, and directions in which it slides are pinned. That can leave one cell's modulus a fifth too high. The moduli are Voigt's averages, an upper bound. Neighbours are counted within 1.32 times the cation's usual distance to its three nearest anions, and their means are over the cations. The mean bond length averages each kind of bond's median. The formation energy is from the elements' crystals and molecules, whose runs had their own cutoff and k-meshes, with no correction. The electrons' responses are plain r²SCAN's. ε∞ is from our DFT code, by perturbation theory on a 3×3×3 mesh, with the cells as VASP had relaxed them. The ions' part of κ is VASP's, with Born charges from a finite field at one k-point. The spectrum is VASP's, of independent electrons on a 3×3×3 mesh, with the empty bands raised by HSE06's shift. Tauc's line is fitted where α is 30,000 to 200,000 per cm, and no gap is given where it ends well below the cells' lowest transitions. The index is at 633 nm, from our DFT code's ε∞, with that spectrum's dispersion.", "check_against_measurements": {"summary": "Against measurements on dense films and bulk glasses of oxides and oxynitrides, this method's mean error, and its root-mean-square error in a change, were: density 1% low and 5% (45 cases); Young's modulus 18% low and 21% (29 cases); index 1% high and 3% (34 cases); dielectric constant κ 3% low and 37% (76 cases); Tauc gap 13% low and 23% (31 cases, and 1 with no value). Over amorphous materials of all sorts, they were 1% high and 2% for 50 bond lengths, and 1% high and 13% for 53 coordination numbers. No formation energy or thermal conductivity was compared. Those cases had ε∞ from VASP's finite field at one k-point, so the index and κ with our DFT code's ε∞ haven't been compared with measurements.", "properties": {"density": {"bar": "met", "least_change_taken_as_resolved": "12%"}, "Young's modulus": {"bar": "missed, with an error in a change of 21% (23% among films), against a bar of 11% and 64% for predicting no change", "least_change_taken_as_resolved": "26%"}, "refractive index": {"bar": "missed, with an error in a change of 4.1% among films, against a bar of 3.5% and 19% for predicting no change", "least_change_taken_as_resolved": "7%"}, "dielectric constant κ": {"bar": "missed, with an error in a change of 37% (45% among films), against a bar of 15% and 90% for predicting no change", "least_change_taken_as_resolved": "57%"}, "mean bond length": {"bar": "missed, with an error in a change of 2.7% among films, against a bar of 2% and 22% for predicting no change", "least_change_taken_as_resolved": "4%"}, "mean coordination number": {"bar": "missed, with an error in a change of 13% (15% among films), against a bar of 10% and 69% for predicting no change", "least_change_taken_as_resolved": "17%"}}}, "atoms_in_the_cell": {"In": 36, "O": 62, "Sn": 4}, "density_g_per_cm3": 7.0, "youngs_modulus_gpa": 120.71, "mean_coordination": 5.725, "mean_bond_length_angstrom": 2.158, "formation_energy_ev_per_atom": -1.793, "static_dielectric_constant": 18.198, "refractive_index": 2.239, "bulk_modulus_gpa": 121.356, "shear_modulus_gpa": 45.236, "electronic_dielectric_constant": 4.618, "hse06_gap_between_levels_at_gamma_ev": 1.856, "failures": [], "structure_from_the_learned_potential": {"cubic_cell_side_angstrom": 10.994, "positions_angstrom": {"In": [[0.261, 3.221, 2.322], [9.503, 3.203, 10.652], [10.052, 1.237, 7.615], [7.09, 0.373, 6.554], [8.414, 9.083, 4.153], [3.3, 4.69, 2.369], [1.788, 3.141, 5.283], [4.46, 7.685, 0.01], [8.475, 1.293, 2.177], [5.445, 3.101, 4.386], [10.635, 0.729, 4.571], [2.88, 8.103, 2.665], [0.482, 6.152, 4.625], [2.162, 7.927, 8.653], [1.998, 2.572, 10.136], [4.301, 5.145, 9.097], [9.922, 9.037, 7.152], [5.587, 2.602, 1.203], [1.481, 8.969, 5.307], [6.056, 8.331, 8.19], [4.303, 2.346, 7.347], [0.121, 10.931, 10.322], [5.712, 10.19, 1.934], [9.115, 3.559, 5.264], [1.249, 5.057, 8.1], [2.084, 0.138, 7.56], [8.242, 8.777, 0.292], [6.846, 5.452, 10.966], [3.594, 10.63, 10.305], [5.861, 6.88, 2.979], [3.922, 6.006, 5.672], [2.623, 0.73, 2.45], [10.854, 8.93, 2.299], [8.941, 6.006, 2.429], [9.182, 6.204, 8.84], [7.441, 3.207, 8.119]], "O": [[0.774, 4.806, 6.187], [2.342, 7.093, 4.596], [7.098, 9.612, 9.61], [3.803, 3.847, 5.704], [8.277, 7.565, 7.446], [6.224, 8.214, 1.255], [2.091, 0.855, 0.436], [4.792, 5.264, 3.848], [8.49, 6.834, 10.697], [0.308, 4.07, 9.783], [8.795, 1.805, 9.236], [7.051, 5.37, 2.002], [0.708, 7.947, 7.057], [3.031, 6.271, 7.603], [6.337, 1.257, 8.4], [10.795, 2.335, 5.956], [7.078, 4.263, 5.195], [2.667, 6.476, 10.252], [3.684, 9.378, 1.047], [1.742, 9.863, 9.284], [4.282, 0.008, 3.278], [5.382, 1.258, 5.674], [7.693, 10.725, 0.973], [8.305, 2.059, 6.567], [8.904, 8.057, 2.267], [5.299, 0.633, 0.266], [3.977, 6.571, 1.733], [10.326, 9.415, 0.365], [6.664, 10.164, 3.844], [10.612, 8.167, 4.447], [10.38, 1.787, 0.9], [2.817, 3.756, 8.657], [1.007, 7.094, 1.743], [8.745, 4.921, 7.111], [3.954, 2.719, 2.581], [1.249, 1.743, 3.571], [9.791, 10.406, 8.654], [3.455, 1.156, 8.923], [2.644, 1.602, 6.293], [8.165, 4.483, 9.655], [7.498, 7.159, 4.386], [4.192, 8.824, 9.196], [0.209, 6.598, 9.347], [5.656, 6.699, 6.727], [9.595, 2.465, 3.509], [9.677, 5.283, 4.191], [0.422, 10.621, 6.234], [7.535, 2.326, 0.374], [5.719, 6.64, 9.63], [8.803, 10.293, 5.868], [6.021, 9.608, 6.562], [5.057, 4.268, 0.035], [3.198, 9.765, 6.175], [1.887, 4.05, 0.87], [10.208, 4.813, 1.18], [9.646, 10.627, 3.139], [5.554, 3.933, 7.929], [6.655, 2.134, 2.944], [4.6, 8.32, 3.947], [1.63, 9.758, 3.177], [0.701, 1.4, 8.917], [1.499, 4.487, 3.56]], "Sn": [[7.153, 0.617, 10.128], [0.882, 5.759, 0.174], [4.847, 10.099, 4.989], [7.414, 6.078, 6.055]]}}, "structure_relaxed_by_dft": {"cubic_cell_side_angstrom": 10.993, "positions_angstrom": {"In": [[0.263, 3.218, 2.315], [9.501, 3.202, 10.648], [10.05, 1.224, 7.609], [7.087, 0.372, 6.563], [8.412, 9.085, 4.16], [3.304, 4.69, 2.365], [1.795, 3.132, 5.275], [4.459, 7.681, 0.011], [8.471, 1.293, 2.183], [5.445, 3.096, 4.385], [10.643, 0.732, 4.567], [2.877, 8.105, 2.669], [0.487, 6.149, 4.617], [2.163, 7.93, 8.645], [1.995, 2.572, 10.124], [4.302, 5.147, 9.094], [9.917, 9.029, 7.16], [5.584, 2.606, 1.199], [1.477, 8.969, 5.31], [6.06, 8.324, 8.192], [4.303, 2.348, 7.348], [0.119, 10.929, 10.324], [5.712, 10.191, 1.939], [9.117, 3.561, 5.264], [1.248, 5.057, 8.09], [2.084, 0.141, 7.561], [8.24, 8.775, 0.298], [6.851, 5.452, 10.962], [3.592, 10.627, 10.301], [5.862, 6.879, 2.98], [3.918, 5.994, 5.674], [2.623, 0.731, 2.447], [10.847, 8.932, 2.306], [8.942, 6.003, 2.43], [9.188, 6.202, 8.84], [7.442, 3.211, 8.115]], "O": [[0.783, 4.804, 6.174], [2.347, 7.097, 4.594], [7.097, 9.613, 9.606], [3.803, 3.841, 5.706], [8.269, 7.562, 7.448], [6.225, 8.213, 1.248], [2.089, 0.852, 0.43], [4.796, 5.261, 3.849], [8.497, 6.835, 10.695], [0.3, 4.069, 9.769], [8.796, 1.794, 9.235], [7.049, 5.367, 2.003], [0.708, 7.94, 7.054], [3.031, 6.275, 7.604], [6.329, 1.261, 8.4], [10.798, 2.338, 5.957], [7.075, 4.254, 5.2], [2.671, 6.477, 10.254], [3.677, 9.379, 1.05], [1.736, 9.861, 9.284], [4.281, 0.014, 3.283], [5.384, 1.256, 5.674], [7.697, 10.725, 0.974], [8.303, 2.059, 6.563], [8.899, 8.056, 2.27], [5.296, 0.633, 0.265], [3.978, 6.572, 1.733], [10.328, 9.411, 0.373], [6.668, 10.168, 3.848], [10.61, 8.162, 4.448], [10.378, 1.779, 0.901], [2.819, 3.754, 8.649], [1.006, 7.099, 1.747], [8.752, 4.918, 7.11], [3.95, 2.713, 2.576], [1.251, 1.746, 3.569], [9.785, 10.396, 8.665], [3.46, 1.158, 8.925], [2.644, 1.596, 6.291], [8.165, 4.484, 9.652], [7.495, 7.163, 4.394], [4.191, 8.826, 9.196], [0.213, 6.611, 9.352], [5.65, 6.695, 6.727], [9.594, 2.474, 3.505], [9.672, 5.287, 4.199], [0.418, 10.62, 6.239], [7.531, 2.333, 0.366], [5.726, 6.641, 9.625], [8.796, 10.285, 5.881], [6.01, 9.609, 6.572], [5.051, 4.276, 0.035], [3.197, 9.765, 6.174], [1.888, 4.043, 0.863], [10.21, 4.815, 1.176], [9.642, 10.629, 3.145], [5.556, 3.938, 7.934], [6.652, 2.126, 2.94], [4.604, 8.33, 3.939], [1.624, 9.766, 3.184], [0.7, 1.401, 8.911], [1.501, 4.492, 3.552]], "Sn": [[7.152, 0.617, 10.126], [0.887, 5.761, 0.174], [4.85, 10.102, 4.99], [7.409, 6.071, 6.054]]}}, "run_times": ["melt and quench on the learned potential PET-MAD-S 1.6, 6 runs (102 atoms): 3,365 to 5,942 s each on 16 vCPUs (AMD EPYC, Intel Xeon).", "r²SCAN response to a field in our DFT code, 4 runs (102 atoms): 28 to 34 s each on one H100."]}